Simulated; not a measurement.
{"formula": "Ru4Zn2SnGe", "space_group": "P4/mmm", "property": "band gap", "method": {"name": "HSE06, without phonons or spin–orbit coupling", "program": "dft", "known_error": "In our tests HSE06 closed several narrow gaps, of up to 0.3 eV, and an optical one of 0.75 eV. A zero can also be false where the real crystal has a lower symmetry."}, "caution": "The crystal's structure or ground state is in some doubt; see the notes after the results.", "values": {"band_gap_eV": 0.0}, "structure": {"cell": {"a": 4.296, "c": 6.129}, "sites": [["Ru", "4i", 0, 0.5, 0.2359], ["Zn", "1a", 0, 0, 0], ["Zn", "1d", 0.5, 0.5, 0.5], ["Sn", "1b", 0, 0, 0.5], ["Ge", "1c", 0.5, 0.5, 0]], "relaxed_in": "r²SCAN", "starting_structure": "a calculated one from the Open Quantum Materials Database"}, "ground_state": {"method": "r²SCAN", "program": "dft", "energy_above_hull_meV_per_atom": 65, "band_gap_eV": 0.0, "band_gap_with_spin_orbit_eV": 0.0, "magnetic_order": "ferromagnetic", "kind_of_order_is_decided_in_this_method": false}, "notes_on_the_results": {"notes": ["Neither spin has a gap at the Fermi level in HSE06.", "The remaining notes are on the crystal's structure and ground state.", "The magnetic order is undecided, since the lowest states are too close to rank with confidence. DFT often gives a metal weak moments that the real one lacks, so this one's may not be real."]}, "run_times": {"this_property": ["HSE06 single point with band energies (8 atoms, 245 k-points, bands at 10 k-points, spin-polarised): 75 s on 16 vCPUs (Intel Xeon)."]}}